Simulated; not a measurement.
{"formula": "VMnRu2", "space_group": "P4/mmm", "property": "magnetic ground state among collinear orders", "method": {"name": "r²SCAN", "program": "dft", "known_error": "On metals of V to Ni other than oxides and halides in our tests, it told rightly whether a magnet has a net moment or is an antiferromagnet in 82 of 96, made strong magnets' net moments 14% too large on average, and gave moments to 13 of 22 that have no magnetic order. Its competing phases and elements may have used any of our builds. Put on one zero, their energies agreed within 0.13 meV per atom in nine of ten, but about one magnetic run in fifty ended in another state."}, "notes": ["The moments are spins alone, and a site's is that within a sphere whose radius is about 0.4 of its atom's shortest bond.", "Plain r²SCAN's moments in the antiferromagnetic metals that we tested were about right where the measured ones are large, but 1 to 2 μB too high where those are about 2 μB or less. Plain r²SCAN also gives moments, small or large, to many metals that have no magnetic order."], "caution": "Some of these results are doubtful; see the notes after them.", "values": {"magnetic_order": "antiferromagnetic", "kind_of_order_is_decided_in_this_method": true, "net_moment_μB_per_formula_unit": 0.0, "site_moments_μB": {"Mn": [3.76, -3.76], "Ru": [0.12, -0.12]}, "list_of_orders": [{"order": "the ground state's order (spins opposed in half of the Mn–Mn pairs at 3.01 Å, half at 4.26 Å and all at 5.98 Å)", "energy_meV_per_magnetic_atom": -30}, {"order": "spins opposed in none of the Mn–Mn pairs at 3.01 Å, none at 4.26 Å and all at 5.98 Å", "energy_meV_per_magnetic_atom": -8.1}, {"order": "parallel spins", "energy_meV_per_magnetic_atom": 0}, {"order": "spins opposed in half of the Mn–Mn pairs at 3.01 Å, all at 4.26 Å and all at 5.98 Å", "energy_meV_per_magnetic_atom": 27}, {"order": "spins opposed in all of the Mn–Mn pairs at 3.01 Å, none at 4.26 Å and none at 5.98 Å", "energy_meV_per_magnetic_atom": 54}]}, "structure": {"cell": {"a": 3.003, "c": 6.016}, "sites": [["V", "1a", 0, 0, 0], ["Mn", "1b", 0, 0, 0.5], ["Ru", "2h", 0.5, 0.5, 0.2376]], "relaxed_in": "r²SCAN", "starting_structure": "a calculated one from the Open Quantum Materials Database"}, "ground_state": {"method": "r²SCAN", "program": "dft", "energy_above_hull_meV_per_atom": 0}, "notes_on_the_results": {"notes": ["By their coarse meshes of k-points, the list's energies can be several meV off.", "Spins are opposed in half of the Mn–Mn pairs at 3.00 Å and in half at 4.25 Å. The spins form (112) layers 1.7 Å apart, two up and two down.", "This is the lowest state found from seven collinear starts. The list's distances and energies, per Mn, are from rougher runs with fewer k-points, on the structure relaxed from parallel spins. With the two compared states relaxed and with the full k-points, this state lies 33 meV per Mn below parallel spins. The list leaves out further states, from +62 up.", "By our own fit to the orders' energies, the couplings compete. So a non-collinear order, which this search leaves out, may be lower.", "In its magnetic order, a distortion shifts atoms by up to 0.01 Å, which is averaged out in the structure that is given."]}}